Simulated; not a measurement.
{"molecule": "Si(OMe)2(OEt)", "what": "The cross section and rate for the ionisation of ethoxodimethoxosilicon by electrons, with its polarisability, in the gas", "formula": "C4H11O3Si", "ligands": {"OMe": "methoxo", "OEt": "ethoxo"}, "about": "Each species is calculated as one molecule in vacuum, in its lowest form found. Molecules are chosen to fill series, and some have never been made.", "series": ["The ions of Si(OEt)X2, in the gas", "The ions of Si(OMe)2X, in the gas", "The ions of Si(OMe)ₙ(OEt), in the gas", "The ions of Si(OMe)₃₋ₙ(OEt)ₙ, in the gas"], "method": {"structure": "The lowest form found of the neutral, a doublet, from starts that the learned potential OrbMol-v2 proposed. It was relaxed in ωB97X-D3(BJ), in PySCF.", "cross_section": "The binary-encounter-Bethe (BEB) model of Kim and Rudd (Phys. Rev. A 50, 3954), a formula with no fitted constant, on the binding and kinetic energies of Hartree–Fock orbitals from PySCF 2.15.1. Those are in def2-TZVP. The level with the largest share (97%) of the orbital that ωB97X-D3(BJ)'s ion lacks is moved to ωB97M-V's vertical ionisation energy, as is any that lies above that, and the others keep Hartree–Fock's energies, which are often too deep. The rates depend strongly on those levels, so they're rougher than the peak. It's the total over all the ions that a collision gives, but leaves out excitation followed by autoionisation. Orbitals of like energies are listed together. Atoms beyond Ne have that basis uncontracted, and SBKJC core potentials, after Huo and Kim (Chem. Phys. Lett. 319, 576). Ionisation from those cores is left out.", "on_G₀W₀'s_levels": "The same sum, on ωB97X-D3(BJ)'s orbitals in that basis, with their binding energies from PySCF's G₀W₀ (density-fitted, by analytic continuation), and with no level moved. Each estimates a band of the photoelectron spectrum, without spin–orbit coupling, though beyond about 20 eV a real band often breaks up into satellites. Levels that DFT puts deeper than 40 eV only keep DFT's energies, and are marked so. A level's make-up is Löwdin's, in the free atoms' orbitals. Each spin has levels of its own, which only roughly stand for the ion's multiplets.", "dipole_and_polarisability": "ωB97M-V without its VV10 term, in PySCF, with all electrons in x2c-TZVPPall and diffuse functions. The polarisability is the electronic part alone, from the dipole in small static fields."}, "checks_against_measurements": ["On 13 measured peak cross sections of main-group molecules (etchants, CO2 and halides of Si, Ga, Ge and Sn), BEB on Hartree–Fock's levels is off by a mean of 1.54 Å² (20.6%), and it misses the limits that were set beforehand (20% in values, 50% in their differences, and 85% of those with the right sign). Its mean signed error is -9.8%, and its largest is 3.71 Å². Its differences between related molecules are 38% off, and 10 of the 11 that are clearly not zero have the right sign. On those 13, BEB on G₀W₀'s levels is off by 22.7%, and misses the limits too. On 7 more (alcohols, oxides of nitrogen and C2H2), which are too few to judge, the two are off by 12.5% and 20.6%, or 16.1% and 19.5% with a rough value for SiMe4.", "The rates, and the cross sections away from the peak, aren't checked.", "On 240 measured photoelectron bands up to 20 eV, of 50 small closed-shell molecules with no metal (matched in order), G₀W₀ is off by a mean of 0.24 eV (1.6%) and at most 1.0 eV, which passes the limit of 3% that was set beforehand. On 58 measured first bands of closed shells, many with heavy atoms, G₀W₀ is off by a mean of 0.15 eV (1.3%) and at most 0.5 eV, which passes the limit of 3% that was set beforehand. Radicals' aren't checked.", "On 16 measured polarisabilities (of hydrides, halides, three metallocenes and OsO4), ωB97M-V is off by a mean of 0.31 Å³ (3.6%), which passes the limit of 6% that was set beforehand, as do its trends. It had no case like this one, so this counts as unchecked."], "vertical_ionisation_energy_eV": {"ωB97M-V": 7.45, "PBE0-D3(BJ)": 7.59, "r²SCAN-D4": 7.52, "B2GP-PLYP-D3(BJ)": 7.5, "CCSD(T)": 7.54}, "Hartree–Fock_orbitals_[binding_eV,kinetic_eV,electrons]": [[8.9, 32.3, 1, "moved to the ionisation energy"], [12.2, 52.4, 3], [12.4, 52.3, 1], [12.6, 42.5, 2], [12.9, 48.1, 3], [13.1, 47.1, 2], [13.7, 38.3, 1], [14.2, 32.9, 2], [14.7, 36.6, 2], [15.8, 43.6, 2], [16.4, 40.0, 3], [16.7, 39.4, 2], [17.1, 37.4, 4], [17.4, 37.3, 1], [18.1, 40.1, 4], [19.3, 40.7, 1], [19.8, 39.6, 1], [22.9, 38.9, 2], [25.2, 41.2, 4], [27.4, 39.1, 2], [36.4, 70.6, 4], [37.2, 65.7, 2], [306.5, 436.0, 8], [559.1, 794.4, 6]], "BEB_cross_section_Å²": {"8 eV": 0.0718, "10 eV": 0.342, "12 eV": 0.58, "15 eV": 1.72, "20 eV": 4.99, "30 eV": 10.7, "50 eV": 16.0, "70 eV": 17.5, "100 eV": 17.5, "200 eV": 14.4, "500 eV": 8.65, "1000 eV": 5.29}, "its_peak": {"eV": 83, "Å²": 17.7}, "BEB_rate_coefficient_for_Maxwellian_electrons_m³_per_s": {"kT = 2 eV": {"value": 4.5e-16, "with_the_methods'_highest_and_lowest_ionisation_energies": [4.2e-16, 4.5e-16]}, "kT = 3 eV": {"value": 3e-15, "with_the_methods'_highest_and_lowest_ionisation_energies": [2.9e-15, 3e-15]}, "kT = 5 eV": {"value": 1.9e-14, "with_the_methods'_highest_and_lowest_ionisation_energies": [1.9e-14, 1.9e-14]}, "kT = 10 eV": {"value": 1.1e-13, "with_the_methods'_highest_and_lowest_ionisation_energies": [1.1e-13, 1.1e-13]}}, "on_G₀W₀'s_levels": {"G₀W₀_levels_[binding_eV,kinetic_eV,electrons,make-up]": [[7.9, 35.4, 1, "31% O 2p, 30% Si 3p"], [10.9, 56.3, 3, "70% O 2p"], [11.1, 56.0, 1, "71% O 2p"], [11.6, 50.2, 4, "54% O 2p, 22% H 1s"], [11.9, 51.7, 2, "58% O 2p"], [12.1, 45.7, 1, "46% O 2p, 20% C 2p"], [12.6, 39.5, 1, "31% O 2p, 27% C 2p"], [13.4, 34.6, 2, "46% C 2p, 34% H 1s"], [13.8, 34.5, 2, "45% C 2p, 30% H 1s"], [14.5, 41.7, 2, "53% C 2p, 31% O 2p"], [15.3, 37.6, 4, "45% C 2p, 28% O 2p"], [15.8, 36.2, 5, "43% C 2p, 32% O 2p"], [16.0, 37.3, 1, "46% C 2p, 30% O 2p"], [16.7, 38.3, 1, "38% C 2p, 38% O 2p"], [16.7, 40.6, 3, "42% O 2p, 34% C 2p"], [17.9, 40.1, 2, "38% O 2p, 26% C 2p"], [20.6, 40.4, 2, "32% C 2s, 29% H 1s"], [22.6, 42.9, 4, "38% C 2s, 29% H 1s"], [24.2, 40.5, 2, "51% C 2s, 25% H 1s"], [30.9, 70.8, 4, "66% O 2s"], [31.6, 65.4, 2, "64% O 2s"], [280.5, 435.6, 8, "99% C 1s", "DFT's"], [522.8, 793.8, 6, "100% O 1s", "DFT's"]], "BEB_cross_section_Å²": {"8 eV": 0.00944, "10 eV": 0.231, "12 eV": 0.65, "15 eV": 2.35, "20 eV": 6.48, "30 eV": 12.9, "50 eV": 18.6, "70 eV": 20.0, "100 eV": 19.8, "200 eV": 16.1, "500 eV": 9.6, "1000 eV": 5.85}, "its_peak": {"eV": 80, "Å²": 20.1}, "BEB_rate_coefficient_for_Maxwellian_electrons_m³_per_s": {"kT = 2 eV": 4.6e-16, "kT = 3 eV": 3.6e-15, "kT = 5 eV": 2.4e-14, "kT = 10 eV": 1.3e-13}, "agreement": "Its first level, at 7.91 eV, is 6% above ωB97M-V's vertical ionisation energy. Its peak is 14% above that on Hartree–Fock's levels, and its rate at kT = 3 eV is 20% above theirs."}, "in_ωB97M-V": {"dipole_moment_D": 0.37, "mean_polarisability_Å³": 13.9}, "atoms_in_ωB97X-D3(BJ)_Å": "Si 0.000 0.000 0.000; C 1.844 -1.703 1.018; O 0.615 -1.486 0.338; H 2.005 -2.788 1.095; H 1.815 -1.272 2.031; H 2.692 -1.260 0.468; C -0.732 2.096 1.554; O -0.051 0.860 1.397; H -1.808 1.984 1.341; H -0.317 2.871 0.886; H -0.606 2.427 2.595; C -2.421 -2.366 -1.096; C -1.918 -1.035 -1.625; O -1.534 -0.173 -0.551; H -3.271 -2.212 -0.413; H -2.754 -3.008 -1.928; H -1.624 -2.887 -0.546; H -2.708 -0.514 -2.190; H -1.068 -1.189 -2.313", "run_times": ["ωB97X-D3(BJ) relaxations of a neutral species, with its vibrations, and its single points in four functionals and with spin–orbit coupling, and its ions at that structure, its Hartree–Fock orbitals and its dipole in small fields, in PySCF (19 atoms): 1,453 s on 8 vCPUs (AMD EPYC).", "ωB97X-D3(BJ) single points of a neutral and its cation, with the neutral's Hartree–Fock orbitals and G0W0 levels, in PySCF (19 atoms): 221 s on 8 vCPUs (AMD EPYC)."]}